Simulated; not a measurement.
{"formula": "Na3Tl3CaBr8", "space_group": "R-3m", "property": "band gap", "method": {"name": "HSE06, without phonons or spin–orbit coupling, but for the values that name the coupling", "program": "dft", "known_error": "In our tests on ten halides of Tl or Pb, HSE06 without spin–orbit coupling missed the measured gap by 0.3 eV on average, either way."}, "notes": ["The change that spin–orbit coupling makes to the gap is from HSE06 made self-consistent with it.", "In our tests on five halides of Tl or Pb, HSE06's gap with the coupling was 0.4 to 1.0 eV narrower than the measured one.", "Coordinates of k are in the reciprocal axes of the conventional cell."], "values": {"band_gap_eV": 3.57, "gap_type": "indirect", "valence_top_at": "zone-boundary point k = (0, 0, 1.5)", "conduction_bottom_at": "Γ", "least_direct_gap_eV": 4.23, "least_direct_gap_at": "zone-boundary point k = (0, 0, 1.5)", "band_gap_with_spin_orbit_eV": 3.39, "least_direct_gap_with_spin_orbit_eV": 3.97}, "structure": {"cell": {"a": 8.522, "c": 23.006}, "sites": [["Na", "9d", 0.5, 0, 0.5], ["Tl", "9e", 0.5, 0, 0], ["Ca", "3b", 0, 0, 0.5], ["Br", "6c", 0, 0, 0.2379], ["Br", "18h", 0.1631, 0.8369, 0.5703]], "relaxed_in": "r²SCAN+rVV10", "starting_structure": "a calculated one from the Alexandria database"}, "ground_state": {"method": "r²SCAN+rVV10", "program": "dft", "energy_above_hull_meV_per_atom": 31, "band_gap_eV": 3.08, "band_gap_with_spin_orbit_eV": 2.89, "magnetic_order": "none"}, "run_times": {"this_property": ["HSE06 single point with band energies (15 atoms, 16 k-points, bands at 2 k-points): 25 s on 16 vCPUs (Intel Xeon).", "HSE06 single point (15 atoms, 2×2×2 k-mesh): 11 s on 16 vCPUs (Intel Xeon).", "HSE06+SOC single point (15 atoms, 2×2×2 k-mesh): 52 s on 16 vCPUs (Intel Xeon).", "Together these used 23 vCPU-minutes."]}}